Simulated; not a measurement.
{"formula": "Hf2MnSi2", "space_group": "P4/mbm", "property": "relaxed structure and formation energy", "method": {"name": "r²SCAN", "program": "dft", "known_error": "On magnetic metals in our tests, it missed measured formation enthalpies by 0.08 eV per atom and volumes by 2% on average. Its competing phases and elements may have used any of our builds. Put on one zero, their energies agreed within 0.13 meV per atom in nine of ten, but about one magnetic run in fifty ended in another state."}, "notes": ["A learned potential took the relaxation's first steps, and DFT finished it. No distortion of lower symmetry was looked for, except any that an order of spins or orbitals brings, so the crystal may be unstable against one.", "The values with spin–orbit coupling rest on a further run, with no atom moved and the spins started along c. All the others leave it out.", "The hull is built from a list of measured and predicted phases of these elements, in the same method. Most of those were relaxed by a learned potential and then loosely by DFT, which in a few left the potential's cell as it was.", "In our tests the cohesive energies of 22 transition metals missed by 0.4 eV per atom on average, and a compound carries its elements' errors in proportion.", "The states at the Fermi level are averaged over about 0.1 eV.", "The formation energy is relative to hcp Hf, antiferromagnetic δ-Mn (lower in r²SCAN than its usual form) and diamond Si.", "r²SCAN can give a metal moments that are too large, or that the real one lacks, and can choose the wrong order."], "values": {"formation_energy_eV_per_atom": -0.723, "energy_above_hull_meV_per_atom": 53, "cohesive_energy_eV_per_atom": 5.78, "band_gap_eV": 0.0, "states_at_fermi_level_per_eV_per_atom": 0.42, "unenhanced_sommerfeld_coefficient_mJ_per_K2_per_mol_of_atoms": 0.99, "density_g_per_cm3": 9.51, "volume_Å3_per_atom": 16.34, "magnetic_order": "ferromagnetic", "kind_of_order_is_decided_in_this_method": true, "net_moment_μB_per_formula_unit": 2.61, "formation_energy_with_spin_orbit_eV_per_atom": -0.726, "band_gap_with_spin_orbit_eV": 0.0, "states_at_fermi_level_with_spin_orbit_per_eV_per_atom": 0.43, "dimensions_of_bonding": 3, "is_polar": false, "nearest_neighbours_Å": {"Si–Si": 2.38, "Mn–Si": 2.55, "Hf–Si": 2.65}, "neighbours": {"Hf": "6 Si (2 at 2.65 and 4 at 2.78 Å), 4 Mn at 3.08 Å and 5 Hf (1 at 3.20 and 4 at 3.39 Å)", "Mn": "4 Si at 2.55 Å and 8 Hf at 3.08 Å [cuboctahedron]", "Si": "1 Si at 2.38 Å, 2 Mn at 2.55 Å and 6 Hf (2 at 2.65 and 4 at 2.78 Å)"}, "shortest_distances_of_other_pairs_Å": {"Mn–Mn": 3.88}, "lowest_mixture_of_other_formulas": [{"formula": "HfMnSi", "space_group": "Pnma", "share_of_atoms": 0.6, "formation_energy_eV_per_atom": -0.723, "structure_is_from": "the Materials Project"}, {"formula": "HfSi", "space_group": "Pnma", "share_of_atoms": 0.4, "formation_energy_eV_per_atom": -0.857, "structure_is_from": "the Materials Project"}], "energy_above_that_mixture_meV_per_atom": 53}, "structure": {"cell": {"a": 6.491, "c": 3.879}, "sites": [["Hf", "4g", 0.1741, 0.6741, 0], ["Mn", "2b", 0, 0, 0.5], ["Si", "4h", 0.3706, 0.8706, 0.5]], "relaxed_in": "r²SCAN", "before_relaxation": {"source": "a calculated one from the Alexandria database", "space_group": "P4/mbm", "cell": {"a": 6.33, "c": 3.998}, "sites": [["Hf", "4g", 0.1733, 0.6733, 0], ["Mn", "2b", 0, 0, 0.5], ["Si", "4h", 0.3649, 0.8649, 0.5]]}}, "notes_on_the_results": {"notes": ["Another structure of this formula, one from OQMD in space group C2/m, lies 12 meV per atom below the crystal. That structure has a formation energy of −0.735 eV per atom and 16.1 Å³ per atom, and is listed with 10 atoms in its primitive cell. On its own mesh of k-points, that structure's gap is zero in r²SCAN."]}, "run_times": {"relaxation_and_ground_state": ["The learned potential PET-OMat, first guess at the structure, which DFT may not use (10 atoms): 9 s on 4 vCPUs (Intel Xeon).", "r²SCAN single point, 6 runs (spin-polarised): from 14 s (10 atoms, 54 k-points) to 57 s (10 atoms, 512 k-points) on 4 vCPUs (Intel Xeon), summing to 3.5 min.", "r²SCAN single point, 7 runs (spin-polarised): from 16 s (20 atoms, 96 k-points, light settings) to 59 s (20 atoms, 256 k-points) on 16 vCPUs (Intel Xeon), summing to 4.1 min.", "r²SCAN relaxation, 3 runs (spin-polarised): from 15 s (10 atoms, 250 k-points, 6 steps) to 38 s (20 atoms, 120 k-points, 6 steps) on 16 vCPUs, summing to 79 s.", "r²SCAN single point with band energies (10 atoms, 512 k-points, bands at 148 k-points, spin-polarised): 49 s on 16 vCPUs (Intel Xeon).", "r²SCAN single point with density of states (10 atoms, 128 k-points, 1,024-point k-mesh for the density of states, spin-polarised): 13 s on 16 vCPUs (Intel Xeon).", "r²SCAN+SOC single point with density of states (10 atoms, 128 k-points, 1,024-point k-mesh for the density of states): 31 s on 16 vCPUs (Intel Xeon).", "Together these used 2.1 vCPU-hours."]}}